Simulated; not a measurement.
{"formula": "KIn2CrCl6", "space_group": "P2_1/c", "property": "Bader charges", "method": {"name": "r²SCAN+U+rVV10 (U = 1 eV on Cr), with Bader's analysis of the density", "program": "our DFT code", "known_error": "In our tests on over 100 crystals, our DFT code's and VASP's mean charges of an element differed by 0.01 e in the median, and by about 0.3 e at most, in perchlorates, where our DFT code's match a calculation with all the electrons."}, "notes": ["A Bader charge is not an oxidation state: in a salt it's usually smaller, and in an alloy it also counts how the atoms share the space.", "Our own script averages the atoms' charges, and gives any maximum of the density on a bond between two like atoms of a non-metal or metalloid to those atoms.", "The remaining notes are on the crystal's structure and ground state.", "In our tests on five chlorides and bromides, the gap in r²SCAN with a U was up to 1.5 eV too narrow.", "r²SCAN+U+rVV10 can choose the wrong magnetic order, or give one to a crystal that really has none."], "values": {"mean_charges_e": {"K": 0.86, "In": 0.8, "Cr": 1.67, "Cl": -0.69}, "mean_basin_volumes_Å3": {"K": 21.0, "In": 30.1, "Cr": 9.2, "Cl": 30.0}}, "structure": {"cell": {"a": 6.607, "b": 8.107, "c": 11.698, "beta": 119.75}, "sites": [["K", "2a", 0, 0, 0], ["In", "4e", 0.198, 0.073, 0.7389], ["Cr", "2d", 0.5, 0, 0.5], ["Cl", "4e", 0.1764, 0.1501, 0.4802], ["Cl", "4e", 0.2771, 0.7447, 0.9315], ["Cl", "4e", 0.3883, 0.0637, 0.2794]], "relaxed_in": "r²SCAN+U+rVV10 (U = 1 eV on Cr)", "starting_structure": "a calculated one from the Alexandria database"}, "ground_state": {"method": "r²SCAN+U+rVV10", "program": "our DFT code", "energy_above_hull_meV_per_atom": 52, "magnetic_order": "ferromagnetic"}, "run_times": {"this_property": ["Our DFT code, r²SCAN+U+rVV10 single point with Bader charges (20 atoms, 128 k-points, spin-polarised): 95 s on 16 vCPUs (Intel Xeon)."]}}